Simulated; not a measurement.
{"reaction": "Ga(NMe2)(OiPr)2 → Ga(OiPr)2 + NMe2", "what": "Loss of NMe2 from (dimethylamido)diisopropoxogallium as a radical, in the gas", "ligands": {"NMe2": "dimethylamido", "OiPr": "isopropoxo"}, "about": "Each species is calculated as one uncharged molecule in vacuum, in its lowest form found, whatever its form in a real solid, liquid or vapour. Molecules are chosen to fill series, and some have never been made.", "series": ["Loss of NMe2 from M(NMe2)(OiPr)2 as a radical, in the gas", "Loss of X from Ga(OiPr)2X as a radical, in the gas", "Loss of NMe2 from Ga(NMe2)Z2 as a radical, in the gas", "Loss of NMe2 from Ga(NMe2)ₙ(OiPr)₃₋ₙ as a radical, in the gas"], "method": {"program": "The DFT code, in Gaussian basis sets, with all electrons and scalar relativity (X2C).", "structures": "Shapes, conformers and spins were searched with the learned potential OrbMol-v2. The lowest few of each spin were then relaxed in PBE0-D3(BJ), which also gave the harmonic vibrations. That used x2c-TZVPPall on C and H, and the energies' basis on other atoms.", "energies": "Single points on those structures, each with a search for lower electronic states, in x2c-TZVPPall (quadruple zeta from K on) with added diffuse functions, and with no counterpoise correction. Open shells are unrestricted, and so is a singlet where that lowers it. Each species has the spin that is lowest in ωB97M-V, which is the main method. ωB97M(2) is a double hybrid.", "CCSD(T)": "On restricted Hartree–Fock orbitals, in x2c-TZVPPall, plus MP2's change on going to x2c-QZVPPall with added diffuse functions. Hf to Hg instead have cc-pwCVTZ-PP and cc-pwCVQZ-PP, with core potentials. The valence is correlated, with any shells just under it, and the rest is frozen. It isn't extrapolated to a complete basis.", "thermal_terms": "An ideal gas at 1 bar, of rigid rotors with PBE0-D3(BJ)'s unscaled harmonic vibrations. The entropy of modes under about 100 cm⁻¹ is damped by Grimme's formula. Only one conformer counts, so entropies and free energies of floppy molecules are rough. All the methods share these terms, and the spin–orbit shift.", "charges_and_bond_orders": "Intrinsic charges and spin populations come from the DFT code's own form of intrinsic atomic orbitals, and bond orders are Wiberg–Mayer indices in similar orbitals.", "spin_orbit_coupling": "Only degenerate radicals' first-order lowering is counted, from their PBE0 orbitals, or for a free atom from the DFT code's built-in PBE atom."}, "check_against_measurements": "This reaction counts as unchecked, as the check had too few cases like it. On 36 measured main-group bond enthalpies (nearly all to H, halogens or alkyls, and none of them to Ga or In), ωB97M-V is off by a mean of 10 kJ/mol (3.1%), and passes the marks that were set beforehand.", "check_of_the_search": "Of 139 random reactions that were searched again, with 2.5 times the effort and other random starts, 0 of 263 species and 2 of 32 saddles came out over 4 kJ/mol lower. The largest fall in a barrier was 41 kJ/mol (13%). The reaction enthalpies moved by a mean of 0.1 kJ/mol (0.04%). That leaves out 1 whose repeat hadn't ended.", "products_less_reactants": {"enthalpy_at_298_K_kJ_per_mol": {"ωB97M-V": 304.2, "PBE0-D3(BJ)": 287.1, "r²SCAN-D4": 271.5, "ωB97M(2)": 314.4, "CCSD(T)": 320.4}, "agreement": "The 5 values agree on its sign. They span 49 kJ/mol, or 16% of ωB97M-V's.", "its_parts_kJ_per_mol": {"ωB97M-V electronic energy": 318.1, "spin–orbit shift": 0.0, "PBE0-D3(BJ) zero-point energy": -15.9, "heating to 298 K": 2.0}, "PBE0-D3(BJ)_entropy_at_298_K_J_per_mol_K": 186, "ωB97M-V_Gibbs_energy_at_1_bar_kJ_per_mol": {"298 K": 249, "500 K": 211, "700 K": 173}, "D3(BJ)_dispersion's_part_of_PBE0's_value_kJ_per_mol": 15.1}, "the_broken_bond_in_PBE0-D3(BJ)": {"ligand": "NMe2", "distances_Å": {"Ga–N": 1.799}, "bond_order": 0.96, "relaxed_force_constant_N_per_m": 389, "ligand's_intrinsic_charge_e": -0.28, "ligand's_Bader_charge_e": -0.51, "electronic_energy_to_part_the_unrelaxed_fragments_kJ_per_mol": 307, "their_relaxation_afterwards_kJ_per_mol": {"the rest": -6, "the ligand": -2}}, "ceilings_on_the_rate": {"method": "A rough ceiling, as no path was searched: the equilibrium constant, times the rate at which the two products would rejoin if every collision of hard spheres 5 Å across did so, and at most kT/h. A barrier to rejoining, a change of spin or the need to line up makes the real rate lower, perhaps by powers of ten. It's the forward rate alone, in the high-pressure limit, so a small molecule at a reactor's pressure can be far slower, and a surface far faster. The rates aren't checked against measurements, and an error of 10 kJ/mol changes one 8-fold at 300 °C. The methods share their entropies, whose error can be tenfold too, and isn't in the spread.", "200 °C": {"log10_of_the_rate_per_s": {"ωB97M-V": -14.0, "PBE0-D3(BJ)": -12.1, "r²SCAN-D4": -10.4, "ωB97M(2)": -15.1, "CCSD(T)": -15.8}, "spread_across_methods_in_powers_of_ten": 5.4, "in_ωB97M-V": {"set_by": "the products' parting", "ΔH_kJ_per_mol": 303, "log10_of_the_prefactor_of_exp(−ΔH/RT)_per_s": 19.4}}, "300 °C": {"log10_of_the_rate_per_s": {"ωB97M-V": -8.2, "PBE0-D3(BJ)": -6.6, "r²SCAN-D4": -5.2, "ωB97M(2)": -9.1, "CCSD(T)": -9.7}, "spread_across_methods_in_powers_of_ten": 4.5, "in_ωB97M-V": {"set_by": "the products' parting", "ΔH_kJ_per_mol": 302, "log10_of_the_prefactor_of_exp(−ΔH/RT)_per_s": 19.3}}, "400 °C": {"log10_of_the_rate_per_s": {"ωB97M-V": -4.1, "PBE0-D3(BJ)": -2.8, "r²SCAN-D4": -1.6, "ωB97M(2)": -4.9, "CCSD(T)": -5.4}, "spread_across_methods_in_powers_of_ten": 3.8, "in_ωB97M-V": {"set_by": "the products' parting", "ΔH_kJ_per_mol": 301, "log10_of_the_prefactor_of_exp(−ΔH/RT)_per_s": 19.2}}}, "species": [{"species": "Ga(NMe2)(OiPr)2", "name": "(dimethylamido)diisopropoxogallium", "formula": "C8H20GaNO2", "spin": "singlet", "starts_relaxed": {"by the learned potential": 48, "by DFT, until clearly higher": 2}, "in_PBE0-D3(BJ)": {"bonds_to_the_centre": [{"ligand": "NMe2", "count": 1, "distances_Å": {"Ga–N": 1.799}, "bond_order": 0.96, "relaxed_force_constant_N_per_m": 389, "ligand's_intrinsic_charge_e": -0.28}, {"ligand": "OiPr", "count": 2, "distances_Å": {"Ga–O": 1.772}, "bond_order": 0.86, "relaxed_force_constant_N_per_m": 368, "ligand's_intrinsic_charge_e": -0.4}], "angles_degrees": {"N–Ga–O": [115, 127], "O–Ga–O": [118]}, "centre's_charge_e": {"intrinsic": 1.1, "Bader": 1.79}, "dipole_moment_D": 1.47, "highest_filled_level_eV": -6.27, "orbital_gap_eV": 5.88, "zero_point_energy_kJ_per_mol": 731.2, "entropy_at_298_K_J_per_mol_K": 555, "strongest_harmonic_infrared_bands_[cm⁻¹,km/mol]": [[1010, 161], [1021, 163], [1164, 185], [2978, 280], [3011, 136]], "atoms_Å": "Ga 0.000 0.000 0.000; C 0.871 0.595 -2.687; N 0.563 1.040 -1.356; C 0.777 2.452 -1.155; H 1.921 0.798 -2.945; H 0.250 1.105 -3.437; H 0.708 -0.477 -2.796; H 0.149 3.051 -1.829; H 1.822 2.730 -1.349; H 0.539 2.735 -0.129; C -2.044 -0.275 2.605; C -0.618 0.224 2.744; C 0.328 -0.877 3.186; O -0.170 0.839 1.551; H -2.419 -0.657 3.557; H -2.090 -1.087 1.873; H -2.699 0.533 2.277; H -0.601 1.020 3.499; H 1.345 -0.491 3.273; H 0.322 -1.695 2.460; H 0.031 -1.282 4.156; C -1.787 -1.966 -1.987; C -0.586 -2.495 -1.225; C -0.780 -3.938 -0.807; O -0.353 -1.742 -0.052; H -1.966 -2.546 -2.895; H -1.640 -0.923 -2.282; H -2.679 -2.022 -1.359; H 0.297 -2.446 -1.880; H 0.090 -4.292 -0.253; H -1.655 -4.023 -0.160; H -0.925 -4.581 -1.677"}}, {"species": "Ga(OiPr)2", "name": "diisopropoxogallium", "formula": "C6H14GaO2", "spin": "doublet", "⟨S²⟩_in_ωB97M-V": 0.755, "starts_relaxed": {"by the learned potential": 44, "by DFT, until clearly higher": 3}, "in_PBE0-D3(BJ)": {"bonds_to_the_centre": [{"ligand": "OiPr", "count": 2, "distances_Å": {"Ga–O": 1.798}, "bond_order": 0.93, "relaxed_force_constant_N_per_m": 297, "ligand's_intrinsic_charge_e": -0.36}], "angles_degrees": {"O–Ga–O": [109]}, "centre's_charge_e": {"intrinsic": 0.71, "Bader": 1.18}, "centre's_intrinsic_spin_population": 0.64, "dipole_moment_D": 1.95, "highest_filled_level_eV": -5.93, "orbital_gap_eV": 2.98, "zero_point_energy_kJ_per_mol": 512.6, "entropy_at_298_K_J_per_mol_K": 462, "strongest_harmonic_infrared_bands_[cm⁻¹,km/mol]": [[1003, 143], [1160, 110], [1193, 194], [3110, 156], [3134, 79]], "atoms_Å": "Ga 0.000 0.000 0.000; C -1.622 -0.147 2.943; C -0.453 0.791 2.706; C 0.847 0.227 3.250; O -0.337 1.141 1.347; H -1.435 -1.113 2.461; H -1.775 -0.327 4.010; H -2.538 0.274 2.528; H -0.660 1.735 3.227; H 1.672 0.912 3.051; H 1.071 -0.733 2.773; H 0.785 0.060 4.328; C 1.689 -0.258 -2.904; C 0.300 0.348 -2.819; C -0.778 -0.647 -3.207; O 0.056 0.907 -1.551; H 1.914 -0.592 -3.919; H 2.442 0.471 -2.604; H 1.763 -1.126 -2.240; H 0.252 1.194 -3.517; H -1.766 -0.192 -3.121; H -0.645 -0.995 -4.234; H -0.741 -1.521 -2.548"}}, {"species": "NMe2", "name": "dimethylaminyl radical", "formula": "C2H6N", "smiles": "C[N]C", "spin": "doublet", "⟨S²⟩_in_ωB97M-V": 0.754}], "run_times": ["search over shapes, conformers and spins, with the learned potential OrbMol-v2, 3 runs (9 to 32 atoms): 11 to 341 s each on 4 vCPUs (AMD EPYC).", "PBE0-D3(BJ) relaxations and vibrations, in the DFT code (32 atoms): 243 s on 16 vCPUs (AMD EPYC).", "single points in four functionals, with PBE0's charges and bond orders, in the DFT code (32 atoms): 167 s on 16 vCPUs (AMD EPYC).", "PBE0-D3(BJ) relaxations and vibrations, in the DFT code (23 atoms): 481 s on 8 vCPUs (AMD EPYC).", "single points in four functionals, with PBE0's charges and bond orders, in the DFT code (23 atoms): 161 s on 8 vCPUs (AMD EPYC).", "PBE0-D3(BJ) relaxations and vibrations, in the DFT code (9 atoms): 16 s on 4 vCPUs (AMD EPYC).", "single points in four functionals, with PBE0's charges and bond orders, in the DFT code (9 atoms): 31 s on 4 vCPUs (AMD EPYC).", "CCSD(T) in a triple-zeta basis, and MP2 in a quadruple-zeta one, in the DFT code, 2 runs (23 to 32 atoms): 47 to 48 s each on one H200.", "CCSD(T) in a triple-zeta basis, and MP2 in a quadruple-zeta one, in the DFT code (9 atoms): 28 s on 8 vCPUs (AMD EPYC).", "PBE0-D3(BJ) single points of the two unrelaxed fragments, in the DFT code (23 atoms): 8 s on 8 vCPUs (AMD EPYC)."]}